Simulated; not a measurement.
{"formula": "BaZrO3", "space_group": "Pm-3m", "property": "an insulator's quasiparticle gap, as photoemission measures it", "method": {"name": "G₀W₀, starting from the crystal as relaxed in r²SCAN", "program": "dft", "settings": {"start": "r²SCAN"}, "as_run": ["G₀W₀ from r²SCAN, by the DFT code, on the structure that r²SCAN relaxed in the DFT code, with the screening's full dependence on frequency and without spin–orbit coupling or phonons."], "by_quantity": ["band gap, least direct gap: G₀W₀ from r²SCAN"], "in_general": "One step of many-body perturbation theory corrects a starting functional's band edges for screened exchange and correlation. Excitons, phonons and spin–orbit coupling, which usually lower absorption edges, are left out. Started from r²SCAN it averaged 0.1 eV above 24 simple solids' measured gaps, and started from HSE06 0.3, scattering by 0.2. From r²SCAN, shallow filled d levels left gaps too narrow, by 1.4 eV in CuCl and 0.5 in ZnO, probably partly because our basis is incomplete. The DFT code calculates the quasiparticle levels. Our own scripts extrapolate them in plane waves and k-points, interpolate the corrections onto the crystal's denser bands, and for heavy atoms may estimate spin–orbit coupling from its effect in r²SCAN."}, "notes": ["G₀W₀ from r²SCAN, by the DFT code, on the structure that r²SCAN relaxed in the DFT code, with the screening's full dependence on frequency and without spin–orbit coupling or phonons."], "values": {"band_gap_by_G₀W₀_from_r²SCAN_in_eV": 5.16, "least_direct_gap_by_G₀W₀_from_r²SCAN_in_eV": 5.47, "excess_of_the_least_direct_gap_over_the_band_gap_by_G₀W₀_from_r²SCAN_in_eV": 0.31}, "structure": {"cell": {"a": 4.205}, "sites": [["Ba", "1a", 0, 0, 0], ["Zr", "1b", 0.5, 0.5, 0.5], ["O", "3c", 0, 0.5, 0.5]], "relaxed_in": "r²SCAN", "starting_structure": "a measured one from the Crystallography Open Database"}, "notes_on_the_results": {"notes": ["Band gap by G₀W₀: 5.16 eV, indirect, from R to Γ. The least direct gap is 5.47 eV, at Γ.", "In r²SCAN, G₀W₀'s two edge states lie 3.73 eV apart. With bare exact exchange in place of r²SCAN's exchange and correlation they would lie 13.8 eV apart, so screening takes back 8.6 eV. The quasiparticles' weights Z are 0.76 at the top and 0.82 at the bottom.", "Convergence: 128 k-points, with the screening and the empty bands cut off at 100 eV, give an unconverged 4.75 eV. Extrapolating the mesh, from 32 and 128 points, changes that by +0.01 eV. Extrapolating the basis, by runs with harder PAW files and cutoffs of up to 400 eV on a coarser mesh, and by a remainder that is fitted to higher cutoffs in small cells, changes it by +0.40 eV. The numerical error is about ±0.07 eV, mostly from the basis.", "Spin–orbit coupling narrows r²SCAN's gap by 0.03 eV."], "on_the_method": {"caveats": ["The numerical error is about ±0.07 eV, mostly from the basis."], "uncertainty_of_the_calculation": {"band gap": "0.07 eV"}}}, "run_times": {"this_calculation": ["G₀W₀@r²SCAN quasiparticle energies with their ground state, 6 runs (5 atoms): from 4 s (2×2×2 k-mesh, 189 bands, 100 eV screening cutoff) to 6.0 min (2×2×2 k-mesh, 1,371 bands, 400 eV screening cutoff) on 4 vCPUs (Intel Xeon), summing to 8.8 min.", "r²SCAN single point with band energies (5 atoms, 128 k-points, bands at 10 k-points): 1 s on 4 vCPUs (Intel Xeon).", "r²SCAN+SOC single point with band energies (5 atoms, 128 k-points, with a search for the band edges over many further k-points): 15 s on 16 vCPUs (Intel Xeon).", "Together these used 39 vCPU-minutes."]}}